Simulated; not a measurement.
{"material": "V₃Pt on diamond(001)", "family": "contacts to diamond", "design": {"semiconductor": "diamond", "face": "(001)", "contact": "V3Pt", "termination": null}, "name": "V₃Pt on diamond(001)", "semiconductor": "diamond", "semiconductor_face": "(001)", "contact": "V3Pt", "contact_structure": "relaxed from COD 1538794", "contact_space_group": "Pm-3n", "spin": "none, so any magnetic order is left out", "terminating_element": null, "segregated_element": null, "method": "Periodic cells of alternating semiconductor and contact, each with two interfaces and its own orientation of the contact, which takes the strain. The learned potential PET-MAD chose each cell's endings and arrangement. Our DFT code then relaxed all but the semiconductor's middle in r²SCAN (PAW, 480 eV). A barrier joins r²SCAN's Fermi level to the bulk's HSE06 band edges through the electrostatic potential in that middle, with spin–orbit coupling in the valence edge. It and the interface energy are means of the cell's two interfaces. The interface energy is against the bulk semiconductor and the strained contact, whose strain energy is the learned potential's, at the chemical potentials given, which are in the middle of any range that is left free, and against the pure element for any added atoms. That with no reservoir has each cell at the potentials that favour it least, of those that the two crystals allow. A relaxation has settled once its forces are under 0.12 eV/Å and the next step promises under 0.03 eV, or once they are under 0.35 eV/Å and two steps have gained under 0.03 eV.", "check_against_measurements": {"summary": "This method failed its comparison with measurements on such contacts. Against published hole barriers of 38 contacts on bare or terminated diamond, it was 0.62 eV off (root mean square), and 0.31 eV too high on average. The difference between two contacts or terminations was 0.66 eV off, which ties with the 0.67 eV of predicting none. Compounds and interface energies are unchecked. That comparison came before terminated faces were made to keep their order, and a rerun of most of those cases was no better. The calculated gap is 5.30 eV, against a measured 5.47 (as quoted by Baumann and Nemanich, Journal of Applied Physics 83, 2072, 1998). So these values are this method's, and aren't known to be a real contact's.", "properties": {}}, "notes": ["with one cell, the barrier is that of the arrangement found, and another search could give a different one", "every interface is clean and at 0 K; the search lets the outer 3 to 4 Å of each crystal mix, which for a reactive metal can take up most or all of the contact, as that may be only 11 Å thick", "the search is short and can miss the lowest arrangement, and the barriers have no image lowering or band bending", "the k-mesh is shifted to leave out the zone's centre, so states at a band's very edge aren't sampled; a negative barrier means that the Fermi level lies in the band, and its size is rough", "VASP supplied the band edges' small steps from the k-mesh to the true extrema, and the spin–orbit shift"], "electron_barrier_eV": 3.95, "hole_barrier_eV": 1.34, "hse06_band_gap_eV": 5.3, "interface_energy_J_per_m2": 3.49, "interface_energy_with_no_reservoir_J_per_m2": 3.6, "values_are": "means over the cells", "cells_without_a_result": 0, "barrier_standard_error_eV": 0.14, "barrier_standard_error_is": "from the 0.14 eV by which such a contact's cells usually scatter", "chemical_potentials_against_the_elements_eV": {"C": 0.0, "V": -0.32, "Pt": -0.97}, "cells": [{"contact_face": "(100)", "contact_strains_percent": [5.3, 5.3], "area_angstrom2": 25.4, "formula": "C84Pt6V19", "electron_barrier_eV": 3.95, "hole_barrier_eV": 1.34, "interface_energy_J_per_m2": 3.49, "k_mesh": [6, 6, 1], "largest_force_eV_per_angstrom": 0.348, "relaxation_settled": true, "thickest_mixed_layer_angstrom": 0.0, "contact_atoms": 25, "contact_atoms_over_3.6_angstrom_from_the_semiconductors": 17, "structure_from_the_learned_potential": {"lattice_angstrom": [[5.035, 0.0, 0.0], [0.0, 5.035, 0.0], [-0.012, -0.0, 33.507]], "species": ["V", "Pt", "V", "V", "V", "C", "C", "C", "C", "C", "C", "C", "C", "C", "C", "C", "C", "C", "C", "C", "C", "C", "C", "C", "C", "C", "C", "C", "C", "C", "C", "C", "C", "C", "C", "C", "C", "C", "C", "C", "C", "C", "C", "C", "C", "C", "C", "C", "C", "C", "C", "C", "C", "C", "C", "C", "C", "C", "C", "C", "C", "C", "C", "C", "C", "C", "C", "C", "C", "C", "C", "C", "C", "C", "C", "C", "C", "C", "C", "C", "C", "C", "C", "C", "C", "C", "C", "C", "C", "V", "V", "V", "Pt", "V", "V", "V", "Pt", "V", "V", "V", "Pt", "V", "V", "V", "Pt", "V", "V", "V", "Pt"], "cartesian_positions_angstrom": [[2.529, 2.517, -12.11], [2.524, 5.036, -11.121], [5.042, 1.244, -10.818], [5.04, 3.789, -10.821], [2.525, 2.517, -9.907], [4.172, 1.267, -8.856], [4.17, 3.759, -8.856], [0.863, 1.268, -8.851], [0.854, 3.765, -8.85], [1.173, 5.036, -8.052], [3.857, 5.032, -8.048], [3.864, 2.511, -8.008], [1.17, 2.518, -8.008], [2.512, 0.011, -7.212], [2.521, 2.521, -7.167], [5.036, 5.038, -7.043], [5.033, 2.521, -7.02], [2.515, 1.257, -6.268], [2.517, 3.791, -6.28], [5.031, 3.788, -6.178], [5.033, 1.256, -6.182], [3.761, 3.783, -5.341], [1.27, 3.786, -5.338], [1.263, 1.26, -5.33], [3.765, 1.259, -5.338], [3.762, 2.521, -4.452], [1.271, 2.516, -4.437], [1.269, 5.039, -4.44], [3.769, 5.047, -4.447], [2.518, 2.518, -3.561], [2.518, 0.0, -3.561], [0.0, 2.518, -3.561], [0.0, 0.0, -3.561], [2.518, 3.777, -2.67], [2.518, 1.259, -2.67], [0.0, 3.777, -2.67], [0.0, 1.259, -2.67], [3.777, 1.259, -1.78], [3.777, 3.777, -1.78], [1.259, 1.259, -1.78], [1.259, 3.777, -1.78], [3.777, 2.518, -0.89], [3.777, 5.036, -0.89], [1.259, 2.518, -0.89], [1.259, 5.036, -0.89], [0.0, 0.0, 0.0], [0.0, 2.518, 0.0], [2.518, 0.0, 0.0], [2.518, 2.518, 0.0], [0.0, 1.259, 0.89], [0.0, 3.777, 0.89], [2.518, 1.259, 0.89], [2.518, 3.777, 0.89], [1.259, 3.777, 1.78], [1.259, 1.259, 1.78], [3.777, 3.777, 1.78], [3.777, 1.259, 1.78], [1.259, 0.0, 2.67], [1.259, 2.518, 2.67], [3.777, 0.0, 2.67], [3.777, 2.518, 2.67], [2.518, 2.518, 3.561], [2.518, 0.0, 3.561], [5.036, 2.518, 3.561], [5.036, 0.0, 3.561], [2.514, 3.76, 4.453], [5.028, 1.274, 4.448], [5.03, 3.766, 4.454], [2.51, 1.27, 4.455], [1.252, 3.755, 5.34], [3.774, 1.268, 5.344], [3.775, 3.764, 5.34], [1.246, 1.27, 5.348], [3.777, -0.0, 6.19], [1.247, -0.003, 6.183], [1.24, 2.513, 6.287], [3.768, 2.512, 6.28], [2.51, -0.005, 7.023], [5.032, -0.002, 7.053], [2.506, 2.514, 7.178], [5.022, 2.514, 7.226], [2.513, 1.17, 8.01], [2.509, 3.857, 8.011], [5.027, 1.173, 8.058], [5.027, 3.856, 8.059], [1.266, 0.856, 8.859], [3.758, 0.858, 8.862], [3.755, 4.175, 8.863], [1.264, 4.174, 8.863], [2.51, 2.518, 9.924], [3.78, -0.002, 10.834], [1.237, -0.001, 10.834], [5.026, 2.516, 11.134], [2.509, 2.514, 12.13], [5.026, 3.836, 13.289], [5.024, 1.196, 13.289], [2.508, -0.003, 13.246], [2.51, 2.514, 14.443], [3.792, -0.005, 15.598], [1.233, -0.003, 15.598], [5.03, 2.513, 15.599], [2.514, 2.516, 16.765], [5.028, 3.796, 17.922], [5.026, 1.239, 17.922], [2.51, -0.001, 17.923], [2.514, 2.517, 19.076], [3.833, -0.001, 20.233], [1.196, 0.001, 20.233], [5.033, 2.516, 20.276]]}, "structure_relaxed_in_r2scan": {"lattice_angstrom": [[5.035, 0.0, 0.0], [0.0, 5.035, 0.0], [0.003, -0.006, 33.515]], "species": ["V", "Pt", "V", "V", "V", "C", "C", "C", "C", "C", "C", "C", "C", "C", "C", "C", "C", "C", "C", "C", "C", "C", "C", "C", "C", "C", "C", "C", "C", "C", "C", "C", "C", "C", "C", "C", "C", "C", "C", "C", "C", "C", "C", "C", "C", "C", "C", "C", "C", "C", "C", "C", "C", "C", "C", "C", "C", "C", "C", "C", "C", "C", "C", "C", "C", "C", "C", "C", "C", "C", "C", "C", "C", "C", "C", "C", "C", "C", "C", "C", "C", "C", "C", "C", "C", "C", "C", "C", "C", "V", "V", "V", "Pt", "V", "V", "V", "Pt", "V", "V", "V", "Pt", "V", "V", "V", "Pt", "V", "V", "V", "Pt"], "cartesian_positions_angstrom": [[2.516, 2.52, -12.15], [2.518, 5.038, -11.131], [5.035, 1.23, -10.878], [5.035, 3.811, -10.879], [2.517, 2.52, -9.979], [4.196, 1.278, -8.864], [4.197, 3.767, -8.864], [0.834, 1.274, -8.863], [0.835, 3.764, -8.865], [1.172, 5.036, -8.06], [3.866, 5.04, -8.059], [3.875, 2.523, -8.004], [1.159, 2.519, -8.001], [2.518, 0.006, -7.228], [2.518, 2.523, -7.182], [5.037, 5.039, -7.054], [5.033, 2.52, -7.012], [2.516, 1.257, -6.286], [2.516, 3.792, -6.286], [5.034, 3.785, -6.181], [5.034, 1.257, -6.182], [3.761, 3.781, -5.341], [1.272, 3.782, -5.339], [1.27, 1.256, -5.348], [3.764, 1.258, -5.349], [3.764, 2.515, -4.456], [1.272, 2.514, -4.453], [1.274, 5.043, -4.453], [3.762, 5.04, -4.457], [2.518, 2.518, -3.561], [2.518, 0.0, -3.561], [0.0, 2.518, -3.561], [0.0, 0.0, -3.561], [2.518, 3.777, -2.67], [2.518, 1.259, -2.67], [0.0, 3.777, -2.67], [0.0, 1.259, -2.67], [3.777, 1.259, -1.78], [3.777, 3.777, -1.78], [1.259, 1.259, -1.78], [1.259, 3.777, -1.78], [3.777, 2.518, -0.89], [3.777, 5.036, -0.89], [1.259, 2.518, -0.89], [1.259, 5.036, -0.89], [0.0, 0.0, 0.0], [0.0, 2.518, 0.0], [2.518, 0.0, 0.0], [2.518, 2.518, 0.0], [0.0, 1.259, 0.89], [0.0, 3.777, 0.89], [2.518, 1.259, 0.89], [2.518, 3.777, 0.89], [1.259, 3.777, 1.78], [1.259, 1.259, 1.78], [3.777, 3.777, 1.78], [3.777, 1.259, 1.78], [1.259, 0.0, 2.67], [1.259, 2.518, 2.67], [3.777, 0.0, 2.67], [3.777, 2.518, 2.67], [2.518, 2.518, 3.561], [2.518, 0.0, 3.561], [5.036, 2.518, 3.561], [5.036, 0.0, 3.561], [2.516, 3.763, 4.451], [5.042, 1.273, 4.45], [5.042, 3.763, 4.45], [2.519, 1.271, 4.45], [1.258, 3.758, 5.347], [3.783, 1.265, 5.338], [3.782, 3.763, 5.335], [1.258, 1.271, 5.345], [3.785, -0.005, 6.18], [1.26, -0.002, 6.185], [1.254, 2.512, 6.294], [3.789, 2.516, 6.281], [2.525, -0.006, 7.014], [5.037, -0.006, 7.053], [2.525, 2.513, 7.187], [5.036, 2.51, 7.232], [2.522, 1.153, 8.006], [2.526, 3.872, 8.007], [5.04, 1.162, 8.059], [5.042, 3.858, 8.058], [1.275, 0.832, 8.866], [3.768, 0.829, 8.865], [3.773, 4.19, 8.867], [1.278, 4.192, 8.866], [2.523, 2.512, 9.98], [3.813, -0.006, 10.881], [1.233, -0.005, 10.88], [5.04, 2.512, 11.132], [2.522, 2.513, 12.152], [5.038, 3.826, 13.285], [5.038, 1.2, 13.285], [2.521, -0.004, 13.255], [2.521, 2.513, 14.48], [3.818, -0.004, 15.594], [1.224, -0.004, 15.594], [5.039, 2.514, 15.614], [2.52, 2.513, 16.758], [5.037, 3.811, 17.922], [5.037, 1.217, 17.922], [2.52, -0.004, 17.902], [2.52, 2.514, 19.038], [3.834, -0.004, 20.23], [1.208, -0.004, 20.231], [5.038, 2.514, 20.261]]}}], "notes_on_the_results": {"notes": ["the search could add or remove atoms at the chemical potentials given, as if from a reservoir, and the interface energy includes what that gained; had the two crystals been their only source, with pure elements left over, the same cells would give 3.60 J/m², or less if those elements reacted in turn"]}, "run_times": ["structure search with the learned potential PET-MAD (109 atoms): 640 s on 16 vCPUs (AMD EPYC).", "r²SCAN relaxation in our DFT code (109 atoms): 332 s on 16 vCPUs (AMD EPYC).", "r²SCAN single point in our DFT code (109 atoms): 282 s on 16 vCPUs (AMD EPYC)."]}